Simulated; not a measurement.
{"formula": "YCu9Ag2", "space_group": "R-3m", "property": "Bader charges", "method": {"name": "r²SCAN, with Bader's analysis of the density", "program": "our DFT code", "known_error": "In our tests on over 100 crystals, our DFT code's and VASP's mean charges of an element differed by 0.01 e in the median, and by about 0.3 e at most, in perchlorates, where our DFT code's match a calculation with all the electrons."}, "notes": ["Sites are numbered by element in the order of the structure's list, and are given only where an element's atoms differ by 0.05 e or more.", "A Bader charge is not an oxidation state: in a salt it's usually smaller, and in an alloy it also counts how the atoms share the space.", "Our own script averages the atoms' charges, and gives any maximum of the density on a bond between two like atoms of a non-metal or metalloid to those atoms.", "Electrons between the atoms, as in an electride, count as an atom's unless the density has a maximum there."], "values": {"mean_charges_e": {"Y": 1.75, "Cu": -0.18, "Ag": -0.07}, "charges_of_unlike_sites_e": {"Cu1": -0.02, "Cu2": -0.36, "Cu3": -0.14}, "mean_basin_volumes_Å3": {"Y": 14.7, "Cu": 13.0, "Ag": 17.7}}, "structure": {"cell": {"a": 4.945, "c": 23.703}, "sites": [["Y", "3a", 0, 0, 0], ["Cu", "3b", 0, 0, 0.5], ["Cu", "6c", 0, 0, 0.3336], ["Cu", "18h", 0.1652, 0.8348, 0.2486], ["Ag", "6c", 0, 0, 0.145]], "relaxed_in": "r²SCAN", "starting_structure": "a calculated one from the Alexandria database"}, "ground_state": {"method": "r²SCAN", "program": "our DFT code", "energy_above_hull_meV_per_atom": 30, "magnetic_order": "none"}, "run_times": {"this_property": ["Our DFT code, r²SCAN single point with Bader charges (12 atoms, 500 k-points): 34 s on 4 vCPUs (AMD EPYC)."]}}